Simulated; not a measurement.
{"what": "The least recoil energy that knocks O off a surface, as in sputtering and in the ion step of plasma atomic layer etching", "surface": "bare Al(111), then modified (added O: 4 in the cell, or 4.8 per nm²)", "kick": "It's given to the O atom, along the outward normal.", "series": "Other records change the material, its ending, the modifier, its coverage, the kicked atoms or the angle.", "method": "Born–Oppenheimer molecular dynamics in plane-wave PAW DFT, with r²SCAN in VASP, a cutoff of 400 eV and no dipole correction. It has a shifted 2×2 mesh, Gaussian smearing of 0.2 eV, whose free energy it follows, and the PAW files Al and O.", "search": "The kicked atoms are given one common velocity, and the rest start still, at 0 K. Velocity Verlet moves them on VASP's forces, with no thermostat and a time step that keeps each move under about 0.1 Å. As bonds stretch, the electrons are solved again from spin-polarised starts, and a lower state is taken. A trial near the threshold then goes back to about where that state became the lower. The energy that it still gains is added to the outward motion of the kicked atoms and their ligands. A trial ends once the leading atom has turned back, or has come clear, with whatever it carries, by 2.5 Å more than the covalent radii's sum and at least 4 Å, or by 0.8 Å less once it's over the whole slab and pulled by under 0.2 eV/Å. One that does neither in 1.6 ps or 700 steps, or that nears the slab's next image, counts as not leaving. One that is clear counts as leaving if it has energy to spare. That is its kinetic energy along the normal, less the binding that remains and the numerical drift of the total energy, of which a hot molecule, or one with atoms that weren't kicked, is charged only its rise's share. The binding comes from the slab and the fragment calculated apart, each neutral and as it stands. Kicks are tried until one that takes it off and one that doesn't lie within 6%. That assumes that a stronger kick never does less, which can fail where the atom runs into others or can take them with it. Where that seemed likely, a weaker kick was tried too.", "limits": "This is one site and one direction, and counts only the first flight. What leaves is taken to be neutral, and the electrons stay in their lowest state that was found. Their total spin is free to change, which a real flight may be too quick for, and would then cost more. There are no vibrations, which would spread the threshold, and no spin–orbit coupling, which would lower it for a heavy open-shell atom. It isn't the ion energy at which sputtering begins, since an ion passes on only part of its energy, and that has to be turned outwards.", "check_against_measurements": "Three thresholds in r²SCAN were checked against electron-beam damage. A threshold's largest part is the energy to free an atom, which was checked by 24 elements' cohesive energies, without zero-point or spin–orbit terms. In r²SCAN those are a mean of 0.36 eV (6%) off, and the differences between elements 0.51 eV (25%), of which 94% have the right sign. The three thresholds meet the marks that were set beforehand, but those differences miss theirs, of 20%, so a comparison between elemental solids is rough. Its bonds to other elements weren't checked.", "slab": "Al₆₀O₄, over 83 Å². The slab was cut from the bulk crystal, with 5 atomic layers. The lowest 2 are held at the bulk's places. The modified layer is the lowest, in r²SCAN+rVV10 in our DFT code, of those that learned potentials proposed after 7,325 trial structures. A plasma leaves a layer that is less ordered, and often thicker. Its lattice is r²SCAN+rVV10's, from our DFT code. Its free atoms were relaxed in r²SCAN in VASP, to a largest force of 0.04 eV/Å.", "threshold_in_r²SCAN": {"eV": 9.59, "between_eV": [9.41, 9.763], "found": "as the middle of those two kicks, to within 1.8%", "the_O_leaves_just_above_it_as": "O", "ratio_to_the_frozen_removal_energy": 1.22}, "the_kicked_atoms": {"about": "In r²SCAN, before the kick. Bonds are judged by distance, up to 1.25 times the covalent radii's sum, but none is counted between a compound's cations, and only one for an H on a non-metal. Bader's charges scatter by about 0.1 e between like atoms.", "kicked_mass_Da": 16.0, "depth_of_the_O_under_the_highest_atom_Å": 0.01, "bonds_to_the_rest_Å": {"O–Al": [1.79, 1.84, 1.84]}, "Bader_charges_e": {"the_kicked_O": -1.75, "mean_of_the_atoms_that_hold_it": {"Al": 1.12}}}, "frozen_removal_energy": {"about": "The energy to take the kicked atoms far away with every atom frozen, theirs and the slab's, as single points on the r²SCAN structure. The slab and the free atoms are each neutral, and each the lowest that a few starting spins led to. The other methods start from r²SCAN's electronic states, and only rVV10 has long-range dispersion. Nothing relaxes, so it's more than a desorption energy.", "eV": {"r²SCAN": 7.83, "r²SCAN+rVV10": 7.91, "PBEsol": 8.15, "RPBE": 7.21}, "the_methods": "agree that it costs energy", "spread_eV": 0.94, "spread_%_of_r²SCAN's": 12.0, "moments_in_r²SCAN_μB": {"free O": 2, "the slab that is left": 0.04}}, "trials_in_r²SCAN": [{"kick_eV": 9.41, "outcome": "the O turned back", "after_fs": 118, "steps_calculated": 59, "highest_rise_Å": 3.88, "gained_by_changes_of_spin_state_eV": 0.03, "drift_of_the_total_energy_%_of_the_kick": 0.8}, {"kick_eV": 9.763, "outcome": "O leaves", "after_fs": 136, "steps_calculated": 68, "highest_rise_Å": 5.41, "kinetic_energy_along_the_normal_eV": 0.24, "binding_that_remains_eV": 0.24, "spare_eV": 0.04, "gained_by_changes_of_spin_state_eV": 0.03, "drift_of_the_total_energy_%_of_the_kick": -0.4}, {"kick_eV": 10.3, "outcome": "O leaves", "after_fs": 81, "steps_calculated": 55, "highest_rise_Å": 4.7, "kinetic_energy_along_the_normal_eV": 1.31, "binding_that_remains_eV": 0.3, "spare_eV": 1.16, "gained_by_changes_of_spin_state_eV": 0.03, "drift_of_the_total_energy_%_of_the_kick": -1.5}, {"kick_eV": 11.27, "outcome": "O leaves", "after_fs": 55, "steps_calculated": 48, "highest_rise_Å": 4.1, "kinetic_energy_along_the_normal_eV": 2.76, "binding_that_remains_eV": 0.32, "spare_eV": 2.49, "gained_by_changes_of_spin_state_eV": 0.04, "drift_of_the_total_energy_%_of_the_kick": -0.5}], "the_slowest_flight_that_left": {"about": "In r²SCAN, after the kick of 9.763 eV. The rise, the kinetic energy and the pull are along the normal, for the centre of mass of the kicked atoms with any ligands that hung on them, less any that have broken away. Their moment is that within the PAW spheres, which hold only part of it.", "columns": ["fs", "rise_Å", "kinetic_energy_eV", "the_cell's_potential_energy_eV", "pull_back_eV_per_Å", "moment_μB"], "rows": [[5.07, 0.54, 8.51, 1.25, 3.97, 0.0], [10.79, 1.07, 5.87, 3.71, 5.18, 0.0], [16.62, 1.51, 3.81, 5.49, 3.68, 0.66], [25.4, 2.04, 2.48, 6.59, 1.71, 0.98], [36.0, 2.57, 1.76, 7.21, 1.06, 1.15], [46.19, 3.01, 1.37, 7.6, 0.74, 1.22], [60.09, 3.54, 1.01, 7.86, 0.78, 1.25], [76.22, 4.05, 0.71, 8.19, 0.48, 1.3], [94.17, 4.54, 0.52, 8.49, 0.26, 1.34], [115.17, 5.02, 0.36, 8.79, 0.24, 1.36]], "hardest_pull_eV_per_Å": 5.21, "at_a_rise_of_Å": 0.89, "as_O_comes_clear": {"angle_from_the_normal_deg": 35, "kinetic_energy_of_its_sideways_motion_eV": 0.11, "kinetic_energy_of_the_slab_eV": 0.36, "largest_move_of_an_atom_of_the_slab_Å": 1.7}}, "least_energy_of_a_particle_that_could_give_the_kick": {"about": "By the kinematics of one elastic head-on collision, from the r²SCAN threshold. They hold only for one direct hit from behind the atom, as by an electron that has crossed a thin foil, and aren't thresholds for a plasma's ions.", "an_ion_eV": {"He": 15.0, "Ne": 9.72, "Ar": 11.7, "Kr": 17.8, "Xe": 24.8}, "an_electron_keV": 65.7}, "tests_of_the_method": {"The frozen removal energy in r²SCAN on a shifted 4×4 mesh": {"eV": 7.84, "difference_eV": 0.0, "difference_%": 0.1}}, "structure": {"about": "In Å, with atoms counted from 0.", "cell": [[9.77, 0.0, 0.0], [-4.885, 8.461, 0.0], [0.0, 0.0, 24.1]], "symbols": ["Al", "Al", "Al", "Al", "Al", "Al", "Al", "Al", "Al", "Al", "Al", "Al", "Al", "Al", "Al", "Al", "Al", "Al", "Al", "Al", "Al", "Al", "Al", "Al", "Al", "Al", "Al", "Al", "Al", "Al", "Al", "Al", "Al", "Al", "Al", "Al", "Al", "Al", "Al", "Al", "Al", "Al", "Al", "Al", "Al", "Al", "Al", "Al", "Al", "Al", "Al", "Al", "Al", "Al", "Al", "Al", "Al", "Al", "Al", "Al", "O", "O", "O", "O"], "positions": [[-1.628, 2.82, 2.0], [-1.628, 5.64, 2.0], [-4.071, 7.051, 2.0], [0.814, 1.41, 2.0], [0.814, 4.23, 2.0], [3.256, 0.0, 2.0], [3.256, 2.82, 2.0], [3.256, 5.64, 2.0], [0.814, 7.051, 2.0], [5.699, 1.41, 2.0], [5.699, 4.23, 2.0], [8.141, 0.0, 2.0], [-0.814, 1.41, 4.303], [-0.814, 4.23, 4.303], [-3.256, 5.64, 4.303], [1.628, 0.0, 4.303], [1.628, 2.82, 4.303], [-0.814, 7.051, 4.303], [4.071, 1.41, 4.303], [4.071, 4.23, 4.303], [1.628, 5.64, 4.303], [6.513, 0.0, 4.303], [6.513, 2.82, 4.303], [4.071, 7.051, 4.303], [0.001, -0.022, 6.666], [-0.024, 2.813, 6.658], [-2.458, 4.231, 6.706], [-2.453, 7.033, 6.693], [2.449, 1.399, 6.66], [-0.028, 5.629, 6.683], [4.868, 0.0, 6.666], [4.878, 2.814, 6.699], [2.428, 4.206, 6.661], [2.423, 7.031, 6.659], [7.311, 1.402, 6.677], [4.901, 5.618, 6.671], [-4.072, 7.043, 9.083], [0.824, 1.409, 8.989], [-1.622, 2.812, 9.031], [-1.658, 5.633, 9.086], [3.267, -0.01, 9.055], [0.787, 4.214, 9.037], [0.78, 7.068, 9.052], [5.698, 1.4, 9.027], [3.247, 2.812, 9.016], [3.234, 5.634, 8.999], [8.128, -0.004, 8.997], [5.68, 4.223, 9.075], [-3.255, 5.654, 11.586], [1.671, 0.076, 11.355], [-0.738, 1.327, 11.347], [-0.732, 4.106, 11.51], [-0.716, 7.223, 11.567], [1.669, 2.791, 11.355], [1.606, 5.656, 11.32], [6.563, 0.057, 11.384], [4.142, 1.523, 11.396], [3.985, 4.226, 11.4], [4.001, 7.078, 11.373], [6.542, 2.76, 11.373], [-4.939, 5.654, 12.2], [-0.017, 5.651, 12.163], [-2.419, 7.115, 12.208], [-2.422, 4.186, 12.197]], "held_atoms": [0, 1, 2, 3, 4, 5, 6, 7, 8, 9, 10, 11, 12, 13, 14, 15, 16, 17, 18, 19, 20, 21, 22, 23], "kicked_atoms": [60], "direction_of_the_kick": [0, 0, 1], "moves_of_over_0.2_Å_by_the_end_of_the_trial_at_9.763_eV": {"Al 45": [0.05, 0.01, 0.28], "Al 48": [-0.01, 0.01, 1.7], "Al 49": [-0.14, -0.29, 0.19], "Al 50": [-0.06, 0.2, 0.05], "Al 51": [-0.17, 0.11, 0.09], "Al 52": [-0.18, -0.09, 0.06], "Al 54": [0.04, 0.01, 0.24], "Al 57": [0.01, -0.08, 0.2], "Al 58": [0.01, 0.08, 0.22], "Al 59": [-0.11, 0.32, 0.18], "O 60": [0.98, -0.17, 5.41], "O 62": [0.04, 0.02, 0.44], "O 63": [0.05, 0.01, 0.44]}}, "run_times": ["r²SCAN relaxation in VASP (64 atoms): 700 s on 32 vCPUs (Intel Xeon).", "single point in VASP (r²SCAN), 7 runs (63 to 64 atoms): 170 to 392 s each on 32 vCPUs (AMD EPYC, Intel Xeon).", "single points of a free atom or molecule in VASP, in several spin states (r²SCAN) (1 atoms): 37 s on 16 vCPUs (AMD EPYC).", "a leg of a r²SCAN trajectory in VASP, 9 runs (64 atoms): 1,556 to 9,204 s each on 32 vCPUs (AMD EPYC, Intel Xeon).", "single points in VASP (r²SCAN, r²SCAN+rVV10, PBEsol, RPBE), 2 runs (63 to 64 atoms): 119 to 232 s each on 32 vCPUs (AMD EPYC).", "single points of a free atom or molecule in VASP, in several spin states (r²SCAN, r²SCAN+rVV10, PBEsol, RPBE) (1 atoms): 45 s on 16 vCPUs (AMD EPYC).", "r²SCAN single point in VASP, with Bader's charges by critic2 (64 atoms): 209 s on 32 vCPUs (Intel Xeon)."]}